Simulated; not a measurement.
{"series": "Loss of Br from YBrₙ as a radical, in the gas", "what_changes": "the number of ligands, n", "about": "These values are gathered from the members' own records, and the series may have further members that aren't given here. A pair of members is compared in the methods that have both. The methods disagree on it if two put it in opposite orders, each by more than any stated margin, and it's otherwise too close to tell if one is within that margin. Signs are counted likewise. A percentage is null where the mean size is within the margin. Agreement between methods doesn't show that they're right.", "quantities": [{"quantity": "the reaction's enthalpy at 298 K, in kJ/mol", "methods_and_checks": ["Single points, in Gaussian bases, on PBE0-D3(BJ) structures, with shared vibrational and spin–orbit terms. CCSD(T) is in a triple-zeta basis, with MP2's correction to quadruple zeta. A member may never have been made. The check that follows covers only the members that are marked as within it. On 30 measured transition metals' bond enthalpies (nearly all to F, Cl or methyl, and none of them to Zr or Hf), ωB97M-V is off by a mean of 18 kJ/mol (4.8%), and passes the marks that were set beforehand."], "members": [{"member": "YBr3", "ωB97M-V": 446.3, "PBE0-D3(BJ)": 445.6, "r²SCAN-D4": 453.2, "ωB97M(2)": 445.0, "CCSD(T)": 450.8}, {"member": "YBr2", "ωB97M-V": 403.7, "PBE0-D3(BJ)": 431.7, "r²SCAN-D4": 438.5, "ωB97M(2)": 418.8, "CCSD(T)": 404.5}, {"member": "YBr", "note": "The DFT code warned of Y in CCSD(T) (reference not lowest), so that method's value is less sure.", "ωB97M-V": 430.8, "PBE0-D3(BJ)": 435.3, "r²SCAN-D4": 442.3, "ωB97M(2)": 444.9, "CCSD(T)": 445.5}], "agreement": {"margin": 4.0, "all methods": {"on_each_member's_sign": {"agree": 3, "disagree": 0}, "on_each_pair's_order": {"agree": 1, "disagree": 0, "too_close_to_tell": 2}}, "PBE0-D3(BJ) against ωB97M-V": {"on_each_member's_sign": {"agree": 3, "disagree": 0}, "on_each_pair's_order": {"agree": 2, "disagree": 0, "too_close_to_tell": 1}, "mean_difference": 10.6, "mean_absolute_difference_as_percent_of_the_mean_size": 2.6, "mean_absolute_difference_in_changes_between_members_as_percent_of_their_mean_size": 67.4}, "r²SCAN-D4 against ωB97M-V": {"on_each_member's_sign": {"agree": 3, "disagree": 0}, "on_each_pair's_order": {"agree": 2, "disagree": 0, "too_close_to_tell": 1}, "mean_difference": 17.7, "mean_absolute_difference_as_percent_of_the_mean_size": 4.2, "mean_absolute_difference_in_changes_between_members_as_percent_of_their_mean_size": 65.5}, "ωB97M(2) against ωB97M-V": {"on_each_member's_sign": {"agree": 3, "disagree": 0}, "on_each_pair's_order": {"agree": 2, "disagree": 0, "too_close_to_tell": 1}, "mean_difference": 9.3, "mean_absolute_difference_as_percent_of_the_mean_size": 2.4, "mean_absolute_difference_in_changes_between_members_as_percent_of_their_mean_size": 38.5}, "CCSD(T) against ωB97M-V": {"on_each_member's_sign": {"agree": 3, "disagree": 0}, "on_each_pair's_order": {"agree": 3, "disagree": 0}, "mean_difference": 6.67, "mean_absolute_difference_as_percent_of_the_mean_size": 1.6, "mean_absolute_difference_in_changes_between_members_as_percent_of_their_mean_size": 32.6}}}, {"quantity": "the length of the bond that breaks, in Å", "methods_and_checks": ["Relaxed in PBE0-D3(BJ), in the DFT code. On 33 measured gas-phase bond lengths, PBE0-D3(BJ) is off by a mean of 0.009 Å (0.5%), and passes the marks that were set beforehand."], "members": [{"member": "YBr3", "PBE0-D3(BJ)": 2.58}, {"member": "YBr2", "PBE0-D3(BJ)": 2.569}, {"member": "YBr", "PBE0-D3(BJ)": 2.537}]}]}